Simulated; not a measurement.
{"formula": "C12H14B2F8N2", "space_group": "P2_1/c", "property": "orbital make-up of the electronic states", "method": {"name": "r²SCAN+rVV10, with Löwdin's projections of the states", "program": "our DFT code", "known_error": "In our tests on 61 crystals, our DFT code and VASP agreed within 0.05 eV on a centre and 1 point on a share nine times in ten, but another choice of orbitals often changes a share by 10 to 60% of itself, and typically moves a centre by 0.1 eV, or by 0.3 for an early metal's d and 0.7 for a metal's p."}, "notes": ["Our DFT code projects the states on free atoms' orbitals, made orthogonal by Löwdin's method, and our own script averages over energy, so counts and shares are approximate.", "A shell's centre is the mean energy of the middle 80% of its filled states, over all its element's atoms, and its marks are the means around their 10% and 90% points. Its count includes its share of the bonds, so a formally empty shell has one too.", "Energies are from the valence-band top, and states are counted down to −12 eV. A shell may have gaps between its marks, so its centre is a mean and needn't be a level. Weight in a distant band can pull a mark far out, and the centre too.", "The shares of the highest filled and the lowest empty state are means over any states that are degenerate with them. Those within 0.3 eV can differ, since a flatter band nearby can outweigh that state.", "The rest of the states lies in shells that aren't named, such as most elements' outer s, or in no orbital, as between the atoms.", "The remaining notes are on the crystal's structure and ground state.", "In a crystal of molecules, the gap in r²SCAN+rVV10 was typically 35 to 45% narrower than by G₀W₀ in our tests."], "caution": "Some of these results are doubtful; see the notes after them.", "structure": {"cell": {"a": 5.371, "b": 8.797, "c": 14.545, "beta": 103.29}, "sites": [["C", "4e", 0.0641, 0.2224, 0.0064], ["C", "4e", 0.1487, 0.5979, 0.1136], ["C", "4e", 0.2006, 0.2401, 0.8653], ["C", "4e", 0.2406, 0.1103, 0.0393], ["C", "4e", 0.3791, 0.1279, 0.8949], ["C", "4e", 0.4044, 0.0601, 0.9836], ["H", "4e", 0.0664, 0.7361, 0.9527], ["H", "4e", 0.0599, 0.5043, 0.1427], ["H", "4e", 0.1736, 0.2953, 0.7973], ["H", "4e", 0.2308, 0.5609, 0.0558], ["H", "4e", 0.2974, 0.6461, 0.1699], ["H", "4e", 0.246, 0.0657, 0.109], ["H", "4e", 0.4935, 0.0939, 0.8463], ["B", "4e", 0.3473, 0.6577, 0.8223], ["N", "4e", 0.0459, 0.2853, 0.9209], ["F", "4e", 0.2091, 0.7923, 0.8246], ["F", "4e", 0.2141, 0.5629, 0.7494], ["F", "4e", 0.3765, 0.5832, 0.9095], ["F", "4e", 0.4132, 0.1913, 0.6952]], "relaxed_in": "r²SCAN+rVV10", "starting_structure": "a measured one from the Crystallography Open Database"}, "values": {"filled_shells": {"C 2p": {"electrons_per_atom": 2.9, "centre_eV": -4.26, "lower_mark_eV": -8.8, "upper_mark_eV": -0.7}, "H 1s": {"electrons_per_atom": 0.7, "centre_eV": -5.05, "lower_mark_eV": -10.0, "upper_mark_eV": -2.5}, "B 2p": {"electrons_per_atom": 0.8, "centre_eV": -5.28, "lower_mark_eV": -5.6, "upper_mark_eV": -4.5}, "N 2p": {"electrons_per_atom": 3.1, "centre_eV": -5.9, "lower_mark_eV": -11.1, "upper_mark_eV": -1.5}, "F 2p": {"electrons_per_atom": 5.6, "centre_eV": -3.03, "lower_mark_eV": -5.9, "upper_mark_eV": -1.5}}, "shares_within_0.3_eV_of_the_valence_band_top_percent": {"C 2p": 89, "F 2p": 5, "N 2p": 4, "H 1s": 1, "the rest": 1}, "shares_within_0.3_eV_of_the_conduction_band_bottom_percent": {"C 2p": 71, "N 2p": 24, "H 1s": 2, "F 2p": 1, "the rest": 2}, "shares_of_the_highest_filled_state_percent": {"C 2p": 85, "N 2p": 8, "F 2p": 5, "H 1s": 2, "the rest": 1}, "shares_of_the_lowest_empty_state_percent": {"C 2p": 72, "N 2p": 22, "H 1s": 2, "F 2p": 1, "the rest": 2}}, "ground_state": {"method": "r²SCAN+rVV10", "program": "our DFT code", "energy_above_hull_meV_per_atom": 156, "magnetic_order": "none"}, "notes_on_the_results": {"notes": ["What a shell has below the lowest energy that is counted, as in the 2s bands of N, O and F, is left out, so its count can be short. That limit may run through a band here, so the marks and centres of N 2p may depend on it.", "The remaining notes are on the crystal's structure and ground state.", "The crystal's relaxation moved far from the starting structure.", "Its volume ends 9% smaller than in the measured structure from which it began. The calculation leaves out thermal and zero-point expansion."]}, "run_times": {"this_property": ["Our DFT code, r²SCAN+rVV10 single point with density of states (76 atoms, 45 k-points, 308-point k-mesh for the density of states): 3.4 min on 16 vCPUs (Intel Xeon)."]}}